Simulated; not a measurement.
{"material": "amorphous C₅₄Si₃₈H₈ at 2.134 g/cm³", "family": "covalent amorphous films", "design": {"base": "C", "second": "H", "second_percent": 8, "third": "Si", "third_percent": 38, "fourth": null, "fourth_percent": 0, "packing": 82}, "nominal_atomic_percent": {"C": 54.0, "H": 8.0, "Si": 38.0}, "method": "One cell of this glass, which learned potentials quenched from the melt and DFT then relaxed. One cell's values scatter about the glass's. Springs hindered gas molecules from forming while it was hot, and where there is Si they also hinder any O from bonding to C or H. The density is an input. So fast a quench leaves far more dangling bonds than a real film has, and the composition may really crystallise or unmix. VASP then calculated the cells in r²SCAN+rVV10 at one k-point, without spin. A cell counts as relaxed if no force is over 0.15 eV/Å. A learned potential proposes how the ions follow a strain or a field, and directions in which it slides are pinned. That can leave one cell's modulus a fifth too high. The moduli are Voigt's averages, an upper bound. Neighbours are counted within 0.4 Å of the sum of their covalent radii but not across four-membered rings, and their means are over the atoms other than hydrogen. The mean bond length averages each kind of bond's median, and leaves out bonds to hydrogen. The formation energy is from the elements' crystals and molecules, whose runs had their own cutoff and k-meshes, with no correction. The electrons' responses are plain r²SCAN's. The spectrum is of independent electrons on a finer mesh, with the empty bands raised by HSE06's shift. The index is at 633 nm, from ε∞ in a finite field, with that spectrum's dispersion. A defect's absorption can pull a cell's index below √ε∞.", "check_against_measurements": {"summary": "Against measurements on deposited films, at their measured densities, this method's mean error, and its root-mean-square error in a change, were: Young's modulus 15% high and 31% (9 cases, and 4 with no value); index 31% high and 76% (10 cases, and 7 with no value); dielectric constant κ 4% low and 23% (13 cases, and 1 with no value). Over amorphous materials of all sorts, they were 1% high and 2% for 50 bond lengths, and 1% high and 13% for 53 coordination numbers. The index did no better than predicting no change. No formation energy or thermal conductivity was compared.", "properties": {"Young's modulus": {"bar": "missed, with an error in a change of 31%, against a bar of 22% and 143% for predicting no change", "least_change_taken_as_resolved": "37%"}, "dielectric constant κ": {"bar": "missed, with an error in a change of 23%, against a bar of 15% and 40% for predicting no change", "least_change_taken_as_resolved": "27%"}, "mean bond length": {"bar": "missed, with an error in a change of 2.7% among films, against a bar of 2% and 22% for predicting no change", "least_change_taken_as_resolved": "4%"}, "mean coordination number": {"bar": "missed, with an error in a change of 13% (15% among films), against a bar of 10% and 69% for predicting no change", "least_change_taken_as_resolved": "17%"}}, "failed": {"refractive index": "an error in a change of 76%, against a bar of 3.5% and 18% for predicting no change"}}, "atoms_in_the_cell": {"C": 57, "H": 8, "Si": 40}, "density_g_per_cm3": 2.134, "youngs_modulus_gpa": 171.205, "mean_coordination": 3.732, "mean_bond_length_angstrom": 1.862, "formation_energy_ev_per_atom": 0.346, "pressure_gpa": -4.939, "bulk_modulus_gpa": 91.586, "shear_modulus_gpa": 72.029, "hse06_gap_between_levels_at_gamma_ev": 0.833, "failures": ["It gave no response to a field. Its ε∞ was very uneven or far too large, as a level in the gap can make it, and is left out."], "structure_from_the_learned_potential": {"cubic_cell_side_angstrom": 11.222, "positions_angstrom": {"C": [[7.342, 4.886, 6.783], [4.964, 0.489, 7.78], [9.693, 5.535, 5.006], [7.982, 4.315, 9.917], [3.627, 7.834, 9.492], [2.489, 4.261, 10.124], [5.629, 7.826, 1.32], [10.47, 3.37, 3.007], [7.815, 8.595, 10.404], [7.226, 10.933, 1.455], [3.69, 1.086, 1.894], [7.565, 5.771, 2.606], [6.954, 6.778, 8.863], [5.81, 11.012, 4.376], [1.564, 1.539, 3.78], [7.607, 3.474, 4.253], [8.925, 0.745, 3.663], [3.663, 5.864, 6.674], [5.278, 3.682, 8.505], [7.532, 1.98, 7.151], [4.933, 2.957, 5.642], [6.815, 6.02, 5.804], [9.68, 0.155, 10.506], [6.004, 3.435, 1.115], [7.599, 9.613, 9.262], [8.619, 1.323, 7.71], [7.02, 7.718, 7.739], [0.585, 5.26, 7.653], [5.648, 4.951, 0.666], [9.065, 2.43, 0.525], [4.337, 0.217, 4.72], [7.01, 9.165, 8.117], [4.676, 7.609, 0.438], [2.37, 1.864, 6.71], [4.501, 3.002, 4.073], [10.586, 2.709, 5.696], [2.965, 4.115, 1.537], [4.77, 8.301, 5.258], [7.089, 7.381, 6.397], [7.359, 7.172, 10.105], [6.823, 1.387, 9.903], [4.505, 8.751, 6.639], [9.894, 0.61, 2.512], [2.905, 10.227, 0.192], [1.69, 4.447, 4.753], [0.886, 1.862, 0.616], [8.297, 5.323, 1.544], [3.91, 1.78, 10.648], [3.824, 7.089, 10.781], [6.62, 10.384, 5.499], [10.941, 2.812, 9.052], [2.696, 2.983, 7.708], [10.428, 5.348, 8.031], [4.361, 5.945, 3.47], [10.936, 4.658, 0.152], [4.504, 10.912, 8.96], [5.838, 10.723, 0.664]], "H": [[10.231, 10.445, 10.369], [1.844, 1.03, 7.2], [8.848, 8.577, 10.769], [7.585, 10.851, 5.7], [3.696, 6.781, 3.2], [9.219, 0.118, 4.519], [2.12, 9.554, 0.556], [11.111, 5.732, 0.297]], "Si": [[4.229, 10.55, 1.603], [1.233, 2.41, 5.281], [6.888, 3.223, 5.922], [4.111, 1.214, 6.257], [7.025, 0.566, 3.12], [1.448, 3.724, 0.394], [8.912, 0.534, 0.979], [3.377, 1.421, 3.618], [10.591, 1.788, 10.655], [6.787, 4.878, 8.56], [6.098, 1.936, 8.303], [2.537, 0.892, 0.399], [8.221, 0.255, 9.319], [10.154, 2.287, 7.409], [7.992, 5.367, 4.337], [11.015, 4.403, 4.476], [3.551, 9.641, 9.734], [5.727, 10.095, 7.121], [9.691, 4.009, 1.439], [0.261, 1.733, 2.506], [3.681, 3.044, 9.364], [4.854, 6.434, 5.21], [1.821, 5.443, 6.297], [1.37, 3.909, 8.659], [7.423, 2.809, 10.971], [6.786, 8.579, 4.963], [9.221, 5.407, 6.707], [9.271, 2.54, 4.226], [3.869, 7.466, 7.744], [4.271, 2.638, 1.05], [6.803, 9.2, 0.753], [7.359, 5.586, 11.16], [9.941, 4.403, 9.622], [5.763, 6.134, 2.169], [4.409, 9.728, 3.934], [3.292, 4.374, 3.432], [3.718, 5.213, 0.078], [6.249, 2.826, 3.025], [5.304, 0.514, 10.432], [4.165, 4.027, 7.023]]}}, "structure_relaxed_by_dft": {"cubic_cell_side_angstrom": 11.222, "positions_angstrom": {"C": [[7.296, 4.856, 6.775], [4.93, 0.47, 7.8], [9.691, 5.478, 5.043], [8.005, 4.312, 9.928], [3.615, 7.826, 9.471], [2.523, 4.26, 10.141], [5.596, 7.859, 1.332], [10.504, 3.373, 2.971], [7.886, 8.597, 10.389], [7.192, 10.922, 1.448], [3.731, 1.084, 1.885], [7.57, 5.799, 2.612], [7.006, 6.766, 8.867], [5.795, 11.031, 4.368], [1.579, 1.473, 3.756], [7.578, 3.476, 4.227], [8.869, 0.75, 3.614], [3.667, 5.86, 6.651], [5.274, 3.684, 8.524], [7.476, 1.966, 7.138], [4.915, 2.939, 5.636], [6.795, 6.018, 5.812], [9.694, 0.169, 10.504], [6.012, 3.421, 1.109], [7.627, 9.626, 9.26], [8.613, 1.433, 7.701], [7.046, 7.706, 7.754], [0.618, 5.291, 7.685], [5.643, 4.937, 0.666], [9.083, 2.437, 0.537], [4.304, 0.205, 4.731], [7.017, 9.151, 8.13], [4.679, 7.58, 0.424], [2.346, 1.852, 6.722], [4.501, 2.976, 4.068], [10.641, 2.697, 5.602], [2.993, 4.097, 1.537], [4.722, 8.329, 5.193], [7.062, 7.377, 6.417], [7.427, 7.174, 10.105], [6.815, 1.398, 9.914], [4.49, 8.746, 6.614], [9.803, 0.698, 2.507], [2.923, 10.2, 0.243], [1.725, 4.381, 4.734], [0.899, 1.861, 0.622], [8.307, 5.342, 1.554], [3.894, 1.752, 10.627], [3.882, 7.048, 10.714], [6.626, 10.401, 5.483], [10.96, 2.871, 9.087], [2.669, 3.006, 7.695], [10.478, 5.385, 8.05], [4.368, 5.924, 3.473], [10.97, 4.692, 0.182], [4.469, 10.886, 8.959], [5.835, 10.693, 0.651]], "H": [[10.228, 10.45, 10.346], [1.807, 1.036, 7.236], [8.924, 8.588, 10.75], [7.562, 10.905, 5.73], [3.693, 6.76, 3.207], [9.253, 0.342, 4.563], [2.142, 9.513, 0.595], [11.137, 5.764, 0.377]], "Si": [[4.253, 10.527, 1.635], [1.228, 2.351, 5.254], [6.846, 3.227, 5.906], [4.08, 1.199, 6.258], [6.976, 0.563, 3.116], [1.473, 3.728, 0.414], [8.845, 0.542, 0.918], [3.387, 1.402, 3.606], [10.623, 1.801, 10.638], [6.804, 4.874, 8.565], [6.059, 1.926, 8.315], [2.538, 0.872, 0.424], [8.22, 0.284, 9.307], [10.01, 2.676, 7.374], [8.002, 5.382, 4.368], [11.021, 4.364, 4.502], [3.489, 9.626, 9.745], [5.715, 10.077, 7.106], [9.714, 4.036, 1.445], [0.299, 1.764, 2.504], [3.674, 3.025, 9.346], [4.86, 6.44, 5.202], [1.863, 5.315, 6.297], [1.37, 3.924, 8.7], [7.42, 2.823, 10.98], [6.739, 8.58, 5.038], [9.234, 5.031, 6.74], [9.288, 2.617, 4.196], [3.864, 7.445, 7.709], [4.28, 2.622, 1.028], [6.814, 9.172, 0.715], [7.365, 5.594, 11.163], [9.993, 4.43, 9.681], [5.739, 6.13, 2.173], [4.366, 9.759, 3.935], [3.304, 4.346, 3.445], [3.756, 5.193, 0.077], [6.243, 2.824, 3.014], [5.303, 0.502, 10.442], [4.178, 4.026, 7.015]]}}, "run_times": ["melt and quenches on learned NEPs in LAMMPS, and an anneal on PET-MAD-S 1.6, 6 runs (104 to 109 atoms): 4,660 to 5,238 s each on 4 vCPUs (AMD EPYC).", "r²SCAN+rVV10 relaxation in VASP, 6 runs (104 to 109 atoms): 551 to 1,712 s each on 16 vCPUs (AMD EPYC, Intel Xeon).", "r²SCAN response to a field in VASP, with no result, 2 runs: 116 to 117 s each on 16 vCPUs (AMD EPYC).", "r²SCAN+rVV10 elastic constants in VASP, 6 runs (104 to 109 atoms): 1,016 to 1,944 s each on 16 vCPUs (AMD EPYC).", "HSE06 levels in VASP, 4 runs (105 to 109 atoms): 116 to 176 s each on 16 vCPUs (AMD EPYC).", "r²SCAN optical spectrum in VASP, 4 runs (105 to 109 atoms): 286 to 774 s each on 16 vCPUs (AMD EPYC, Intel Xeon).", "r²SCAN response to a field in VASP, 2 runs (105 to 109 atoms): 2,015 to 3,706 s each on 16 vCPUs (AMD EPYC).", "r²SCAN response to a field in VASP (again, by damped steps, as the Born charges had missed their sum rule), with no result: 8,854 s on 16 vCPUs (AMD EPYC).", "r²SCAN+rVV10 force constants in VASP, 2 runs (105 to 109 atoms): 635 to 1,051 s each on 16 vCPUs (AMD EPYC).", "r²SCAN response to a field in VASP (again, by damped steps, as the Born charges had missed their sum rule) (109 atoms): 3,862 s on 16 vCPUs (AMD EPYC)."]}